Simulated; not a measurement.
{"formula": "ZrTiTe4", "space_group": "P2/m", "property": "electron–phonon coupling and superconductivity", "method": {"name": "Harmonic phonons and their coupling to the electrons by linear response in r²SCAN, without spin–orbit coupling, and then the isotropic Eliashberg equations, with an assumed μ* of 0.13, the conventional value (arXiv:cond-mat/9604124), which we take at the phonons' root mean square energy", "program": "dft", "known_error": "In our tests on 39 superconductors it gave 0.3 to 5.5 times the measured transition temperature, and typically 1.3 times, on 20 its λ was typically 1.5 times the value inferred from experiment, and a few metals that hardly superconduct, or don't, got transitions of up to 12 K."}, "notes": ["The mesh of phonons stands for a supercell 12 Å wide. The electrons' smearing of 0.4 eV, with which the phonons were calculated, can hide a weak charge-density wave. For the sums over the Fermi surface, the phonons and their coupling were interpolated onto a much denser mesh.", "The anisotropic transition temperature is from equations that let the gap vary over the Fermi surface, and follow the density of states away from the Fermi level.", "A transition temperature of zero means that none was found down to 0.1 K."], "caution": "Some of these results are doubtful; see the notes after them.", "structure": {"cell": {"a": 6.744, "b": 3.889, "c": 6.658, "beta": 90.03}, "sites": [["Zr", "1a", 0, 0, 0], ["Ti", "1e", 0.5, 0.5, 0], ["Te", "2m", 0.344, 0, 0.2556], ["Te", "2n", 0.1768, 0.5, 0.735]], "relaxed_in": "r²SCAN+rVV10", "starting_structure": "a calculated one from the Materials Project"}, "values": {"electron_phonon_coupling_lambda": 0.35, "lambda_by_the_element_that_moves": {"Zr": 0.06, "Ti": 0.06, "Te": 0.24}, "three_lowest_branches_share_of_lambda_percent": 20, "most_strongly_coupled_share_of_the_zone_that_gives_half_of_lambda_percent": 10, "superconducting_temperature_K": 0.0, "superconducting_temperature_at_other_mu_star_K": {"0.10": 0.23, "0.16": 0}, "superconducting_temperature_anisotropic_K": 0.2, "sommerfeld_coefficient_with_phonon_enhancement_mJ_per_K2_per_mol_of_formula_units": 5.6, "states_of_both_spins_at_fermi_level_per_eV_per_atom": 0.29, "plasma_energy_eV": 1.8, "root_mean_square_fermi_speed_1e6_m_per_s": 0.37, "coupling_weighted_logarithmic_mean_phonon_energy_meV": 12, "coupling_weighted_root_mean_square_phonon_energy_meV": 13, "lambda_times_mean_square_phonon_energy_meV2": 62, "phonon_energy_below_which_half_of_lambda_lies_meV": 11, "highest_phonon_energy_meV": 31}, "ground_state": {"method": "r²SCAN+rVV10", "program": "dft", "energy_above_hull_meV_per_atom": 15, "magnetic_order": "none"}, "notes_on_the_results": {"notes": ["The values aren't for the structure given, but for the one to which it relaxes again in r²SCAN without dispersion forces, where its volume is 5.4% larger and its cell's proportions change by 3%.", "The density of states is averaged over much less than 0.1 eV, and a mean over that range differs from it.", "With an eighth of the points on the mesh for the Fermi surface, λ comes out 3% lower. The full mesh's density of states is within 3% of the converged one. The phonons' own mesh wasn't refined. At q = (0, 0, 0.5), q = (0, 0.5, 0), q = (0, 0.5, 0.5), q = (0.5, 0, 0.5), q = (0.5, 0.5, 0) and q = (0.5, 0.5, 0.5) in the reciprocal axes of the cell that is given, where a distortion would double the primitive cell, the phonons are merely interpolated, so an instability there could be missed. Correcting the interpolated phonons on a finer mesh of k-points moves λ by an estimated 18%, so it is rougher than usual."]}, "run_times": {"this_property": ["r²SCAN single point (6 atoms, 48 k-points): 5 s on 4 vCPUs (AMD EPYC).", "r²SCAN relaxation, 2 runs (6 atoms): 13 s (450 k-points, 4 steps) and 16 s (216 k-points, 7 steps) on 16 vCPUs (AMD EPYC).", "r²SCAN DFPT electron–phonon coupling with its ground state, Boltzmann resistivity and Eliashberg equations (6 atoms, 324 k-points, 12-point q-mesh, 6,144-point fine k- and q-mesh): 19 min on 60 vCPUs (Intel Xeon).", "Together these used 19 vCPU-hours."]}}